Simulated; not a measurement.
{"formula": "MgGe(PO4)2", "space_group": "C2/m", "property": "elastic stiffness", "method": {"name": "r²SCAN, from the stresses under strains of about 1% with the atoms relaxed, at 0 K", "program": "dft", "known_error": "In our tests of r²SCAN on semiconductors and insulators without moments, the bulk modulus was typically 6% from the measured one (167 crystals), and the shear modulus 4%, mostly too high (57)."}, "notes": ["The constants are the independent ones, in Voigt's notation, with x along a and y in the plane of a and b.", "The first three moduli are a polycrystal's, as Hill's means of Reuss's and Voigt's bounds, and they give the sound speeds and the Debye temperature. The hydrostatic bulk modulus is a single crystal's, in the limit of zero pressure. The minimum conductivity is Cahill's estimate of what vibrations alone would carry in the same solid fully disordered, at high temperature, and isn't the crystal's.", "An elastically stable crystal can still have unstable vibrations.", "The remaining notes are on the crystal's structure and ground state.", "The gap in r²SCAN is typically 20 to 30% too narrow, by our tests."], "caution": "Some of these results are doubtful; see the notes after them.", "structure": {"cell": {"a": 7.677, "b": 5.141, "c": 6.363, "beta": 91.11}, "sites": [["Mg", "2a", 0, 0, 0], ["Ge", "2c", 0, 0, 0.5], ["P", "4i", 0.3489, 0, 0.2656], ["O", "4i", 0.2349, 0, 0.4608], ["O", "4i", 0.2527, 0, 0.0609], ["O", "8j", 0.0312, 0.2522, 0.7204]], "relaxed_in": "r²SCAN", "starting_structure": "a calculated one, made by putting other elements into a structure from the Materials Project or the Crystallography Open Database and relaxing it with the learned potential PET-OMat"}, "values": {"bulk_modulus_GPa": 101, "shear_modulus_GPa": 78.6, "young_modulus_GPa": 187, "poisson_ratio": 0.19, "elastically_stable": true, "elastic_constants_GPa": {"C11": 196, "C12": 92.2, "C13": 36.5, "C22": 360, "C23": 52.0, "C33": 134, "C44": 71.5, "C55": 89.7, "C66": 83.2, "C15": 36.4, "C25": 12.7, "C35": 26.7, "C46": 10.3}, "density_g_per_cm3": 3.79, "hydrostatic_bulk_modulus_GPa": 85.1, "bulk_modulus_bounds_GPa": [85.1, 117], "shear_modulus_bounds_GPa": [74.3, 82.9], "universal_anisotropy_index": 0.95, "bulk_over_shear_modulus": 1.28, "young_moduli_along_x_y_z_GPa": [158, 306, 119], "linear_compressibilities_along_x_y_z_per_TPa": [4.14, 0.88, 6.74], "longitudinal_sound_speed_km_per_s": 7.36, "transverse_sound_speed_km_per_s": 4.55, "mean_sound_speed_km_per_s": 5.02, "debye_temperature_K": 683, "minimum_lattice_thermal_conductivity_W_per_m_K": 1.9}, "ground_state": {"method": "r²SCAN", "program": "dft", "energy_above_hull_meV_per_atom": 29, "magnetic_order": "none"}, "notes_on_the_results": {"notes": ["The crystal is so anisotropic that its polycrystal's bulk modulus, and what follows from that, is only a rough guide."]}, "run_times": {"this_property": ["r²SCAN relaxation in a fixed cell for the elastic constants, 9 runs (12 atoms, 144 k-points): from 6 s (2 steps) to 14 s (6 steps) on 16 vCPUs (AMD EPYC), summing to 86 s."]}}